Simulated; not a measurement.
{"formula": "Pd12Au3In", "space_group": "P4/mmm", "property": "plasma frequency and Fermi velocity", "method": {"name": "r²SCAN", "program": "The DFT code and BoltzTraP2 26.3.1", "known_error": "In our tests on 28 metals, its plasma frequencies missed the measured ones by 13% in the median and were mostly too high, most of all in the magnets Fe and FeSn, at 1.7 and 2.6 times the measured."}, "notes": ["BoltzTraP2 interpolated the bands from 10008 irreducible k-points. The sums over the Fermi surface are at 300 K, without spin–orbit coupling. The plasma frequency is Drude's, unscreened. All electrons are taken to have one mean free path λ, which isn't calculated. Correlations that make electrons heavier are left out.", "These are the figures of the magnetic order that is given, and can change much with that order."], "caution": "The crystal's structure or ground state is in some doubt; see the notes after the results.", "values": {"plasma_frequency_eV": 5.18, "rms_fermi_velocity_1e5_m_per_s": 3.91, "resistivity_times_mean_free_path_1e-16_ohm_m2": 9.12, "lowest_plasma_frequency_eV": 4.93, "highest_plasma_frequency_eV": 5.29, "resistivity_times_mean_free_path_along_best_axis_1e-16_ohm_m2": 8.8, "resistivity_times_mean_free_path_along_worst_axis_1e-16_ohm_m2": 9.85, "spin_polarisation_of_current_percent": 3}, "structure": {"cell": {"a": 3.981, "c": 15.788}, "sites": [["Pd", "1a", 0, 0, 0], ["Pd", "1b", 0, 0, 0.5], ["Pd", "2g", 0, 0, 0.2489], ["Pd", "4i", 0, 0.5, 0.1245], ["Pd", "4i", 0, 0.5, 0.3748], ["Au", "1c", 0.5, 0.5, 0], ["Au", "2h", 0.5, 0.5, 0.2496], ["In", "1d", 0.5, 0.5, 0.5]], "relaxed_in": "r²SCAN", "starting_structure": "a calculated one from the Alexandria database"}, "ground_state": {"method": "r²SCAN", "program": "dft", "energy_above_hull_meV_per_atom": 7, "magnetic_order": "ferromagnetic", "kind_of_order_is_decided_in_this_method": false}, "notes_on_the_results": {"notes": ["The plasma frequency is 5.29 eV in the ab plane and 4.93 along c, with a root mean square of 5.18.", "The resistivity times λ is 8.80 × 10⁻¹⁶ Ω m² in the ab plane and 9.85 along c, with a harmonic mean of 9.12.", "The mean plasma frequency is 3.71 eV for the majority spin and 3.61 eV for the minority spin, which add in squares. In these sums the two spins have 0.49 and 0.56 states per eV and atom, with root-mean-square velocities of 4.10 and 3.74 × 10⁵ m/s. With one relaxation time, the current's spin polarisation is 3%, in favour of the majority spin.", "The remaining notes are on the crystal's structure and ground state.", "DFT often gives a metal weak moments that the real one lacks, so this one's may not be real.", "Spin–orbit coupling takes the ground state's largest spin moment from 0.18 to 0.07 μB."]}, "run_times": {"this_property": ["r²SCAN single point with band energies, 72 runs (16 atoms, 864 k-points, spin-polarised): from 64 s (bands at 160 k-points) to 4.8 min (bands at 268 k-points) on 16 vCPUs, summing to 2.6 h.", "BoltzTraP2, band interpolation and Boltzmann transport, 5 runs (16 atoms, 34 bands): from 12 s (44 irreducible k-points) to 32 s (1,356 irreducible k-points) on 4 vCPUs (Intel Xeon), summing to 1.8 min.", "BoltzTraP2, band interpolation and Boltzmann transport, 2 runs (16 atoms, 34 bands): 1.7 min (3,750 irreducible k-points) and 9.1 min (10,008 irreducible k-points) on 32 vCPUs.", "Together these used 47 vCPU-hours."]}}